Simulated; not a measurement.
{"guest": "Br", "face": "ε-TaN(10-11)", "about": "Br in place of N, from the face inwards. That bears on whether it gathers at the face of a growing film of TaN, or is buried in it. The face was cut from the crystal with a = 5.21, c = 2.91 Å, with N outermost.", "method": "Plane-wave PAW DFT in VASP 6.6.1, with its usual datasets at 450 eV. rev-vdW-DF2 made the structures, from the proposals of the learned potential PET-MAD. RPBE, BEEF-vdW and r²SCAN+rVV10 are single points on those, with all lengths scaled to each one's own lattice. The face is an ideal one, in a small cell with no other defect, and energies are electronic unless they say otherwise. The slab is Ta45N45, 11.6 Å thick with its lowest 33 atoms held, in a cell of 0.84 nm² by 25.2 Å. Its k-mesh is 2×2 shifted for structures and 4×4 shifted for energies, which are extrapolated from a Gaussian smearing of 0.2 eV, and have a dipole correction. The slab's runs have no spin, and each state was tested for a magnet from one start in rev-vdW-DF2. Against rev-vdW-DF2's, lengths are +0.8% in RPBE, +0.4% in BEEF-vdW, -0.2% in r²SCAN+rVV10. The guest is counted from HBr less ½ H2, in the gas, and the atom that it replaces from NH3 less 3/2 H2, in the gas, which needn't be in equilibrium with this compound.", "search": "One N atom was replaced in each of 4 of its planes. At each site, PET-MAD relaxed 32 starts up to 1.5 Å off the site, and DFT the lowest one or two that stayed within 2.4 Å of it and left the other atoms on theirs. Any structure in which whole planes of the film had slid was set aside, even if lower, since these values are for the unfaulted film. The guest may be lower between the atoms, on top of the face, or where a neighbour has filled the site, none of which is sought here, and nor is any barrier.", "known_errors": ["Our check against measurements, mostly quoted ones, had only lone atoms in pure metals, with no halogen and only two on a lattice site. It added the interstitials' zero-point energies. For the deepest H's energy against the enthalpy of solution in the bulk, in 14 cases (H), rev-vdW-DF2 was off by a mean 0.11 eV (24% of their mean size), and by 21% in the changes between them, which met our mark. The first figure is 42% in RPBE, 52% in BEEF-vdW and 23% in r²SCAN+rVV10. For the face's state against the deepest, beside the enthalpy of segregation, in 15 cases (C, S, Si and H), rev-vdW-DF2 was off by a mean 0.29 eV (23% of their mean size), and by 56% in the changes between them, which missed our mark. The first figure is 25% in RPBE, 25% in BEEF-vdW and 30% in r²SCAN+rVV10. Those on a lattice site were off by 0.70 eV (50%) and 0.75 eV (79%), against measurements that we had marked beforehand as weak.", "In random samples, the differences between a case's states and tops moved by a mean 0.01 eV (1% of their mean size) and at most 0.10 eV, in 174 cases, with two more k-points each way in rev-vdW-DF2. Lone atoms' formation energies then moved by a mean 0.01 eV (1% of their mean size) and at most 0.14 eV, in 171 cases. The Bader charges' grid wasn't tested.", "Our DFT code, a second code with its own datasets, differed on the energies between states and tops by a mean 0.02 eV (1% of their mean size) and at most 0.14 eV, in 122 cases, and in r²SCAN+rVV10 by a mean 0.02 eV (1% of their mean size) and at most 0.15 eV, in 122 cases. It didn't repeat the formation energies.", "On lattice sites, a larger slab moved those differences in rev-vdW-DF2 by a mean 0.11 eV (13% of their mean size) and at most 0.53 eV, in 18 cases, and the formation energies by a mean 0.09 eV (5% of their mean size) and at most 0.59 eV, in 20 cases.", "Between the atoms, a larger slab moved those differences in rev-vdW-DF2 by a mean 0.08 eV (4% of their mean size) and at most 0.37 eV, in 9 cases, and the formation energies by a mean 0.05 eV (4% of their mean size) and at most 0.20 eV, in 9 cases.", "With three times the starts, on the same potential, 1 of 119 states and 1 of 15 tops were new or over 0.05 eV lower."], "sites": [{"site_under_the_outermost_atoms_Å": 0.0, "the_guest_lies": "beside or over the vacancy, rather than in it", "formation_energy_eV": {"rev-vdW-DF2": -0.22, "RPBE": -0.19, "BEEF-vdW": -0.21, "r²SCAN+rVV10": -0.29, "range": "0.10 eV, 44% of their mean size", "signs": "agree"}, "energy_over_that_at_4.8_Å_eV": {"rev-vdW-DF2": -7.78, "RPBE": -7.74, "BEEF-vdW": -7.86, "r²SCAN+rVV10": -8.17, "range": "0.43 eV, 5% of their mean size", "signs": "agree"}, "in_rev-vdW-DF2": {"move_off_the_site_Å": 1.78, "height_over_the_clean_face's_outermost_atoms_Å": 1.51, "nearest_neighbours_Å": {"Ta": [2.62, 2.78]}, "bader_charge_e": -0.59, "largest_move_of_a_film_atom_Å": 0.18, "it_and_its_neighbours_Å": "Br 0.00 0.00 1.51; Ta -0.98 -1.31 -0.54; Ta 0.81 1.20 -0.87"}}, {"site_under_the_outermost_atoms_Å": 0.8, "the_guest_lies": "beside or over the vacancy, rather than in it", "formation_energy_eV": {"rev-vdW-DF2": -0.24, "RPBE": -0.34, "BEEF-vdW": -0.34, "r²SCAN+rVV10": -0.32, "range": "0.10 eV, 32% of their mean size", "signs": "agree"}, "energy_over_that_at_4.8_Å_eV": {"rev-vdW-DF2": -7.8, "RPBE": -7.89, "BEEF-vdW": -7.98, "r²SCAN+rVV10": -8.2, "range": "0.40 eV, 5% of their mean size", "signs": "agree"}, "in_rev-vdW-DF2": {"move_off_the_site_Å": 2.33, "height_over_the_clean_face's_outermost_atoms_Å": 1.42, "nearest_neighbours_Å": {"Ta": [2.59, 2.83]}, "bader_charge_e": -0.57, "largest_move_of_a_film_atom_Å": 0.15, "it_and_its_neighbours_Å": "Br 0.00 0.00 1.42; Ta 1.56 0.84 -0.47; Ta -1.65 0.40 -0.85"}}, {"site_under_the_outermost_atoms_Å": 2.4, "the_guest_lies": "in the site", "formation_energy_eV": {"rev-vdW-DF2": 7.2, "RPBE": 7.28, "BEEF-vdW": 7.32, "r²SCAN+rVV10": 7.52, "range": "0.32 eV, 4% of their mean size", "signs": "agree"}, "energy_over_that_at_4.8_Å_eV": {"rev-vdW-DF2": -0.36, "RPBE": -0.27, "BEEF-vdW": -0.32, "r²SCAN+rVV10": -0.36, "range": "0.09 eV, 27% of their mean size", "signs": "agree"}, "in_rev-vdW-DF2": {"move_off_the_site_Å": 0.16, "height_over_the_clean_face's_outermost_atoms_Å": -2.29, "nearest_neighbours_Å": {"Ta": [2.32, 2.42, 2.44, 2.44, 2.46], "N": [2.72, 2.76, 2.83]}, "bader_charge_e": -0.74, "largest_move_of_a_film_atom_Å": 0.43, "it_and_its_neighbours_Å": "Br 0.00 0.00 -2.29; Ta 1.88 0.67 -3.48; Ta 0.71 -0.96 -0.19; Ta -1.90 0.41 -3.76; Ta -0.34 -2.35 -2.84; Ta -0.96 1.86 -0.99; N 0.78 1.03 0.10; N -1.07 2.36 -3.23; N 1.56 -2.30 -1.74"}}, {"site_under_the_outermost_atoms_Å": 4.8, "the_guest_lies": "in the site", "formation_energy_eV": {"rev-vdW-DF2": 7.56, "RPBE": 7.55, "BEEF-vdW": 7.64, "r²SCAN+rVV10": 7.88, "range": "0.33 eV, 4% of their mean size", "signs": "agree"}, "in_rev-vdW-DF2": {"move_off_the_site_Å": 0.18, "height_over_the_clean_face's_outermost_atoms_Å": -4.78, "nearest_neighbours_Å": {"Ta": [2.31, 2.44, 2.44, 2.45, 2.45], "N": [2.78, 2.8]}, "bader_charge_e": -0.78, "largest_move_of_a_film_atom_Å": 0.41, "it_and_its_neighbours_Å": "Br 0.00 0.00 -4.78; Ta 1.87 0.71 -5.93; Ta -1.03 1.82 -3.52; Ta -0.38 -2.35 -5.30; Ta -1.94 0.42 -6.21; Ta 0.54 -1.00 -2.61; N 1.52 -2.26 -4.20; N -1.11 2.39 -5.72"}}], "doubts": ["Some of these results are doubtful; see the notes after them."], "notes_on_the_results": {"doubts": ["The state at 0.8 Å isn't the lowest that was found. A structure with the guest over 2.4 Å from the site lies 0.21 eV lower, in rev-vdW-DF2 on the structures' mesh, and such structures weren't sought for themselves.", "The state at 2.4 Å isn't the lowest that was found. A structure with the guest over 2.4 Å from the site lies 7.33 eV lower, in rev-vdW-DF2 on the structures' mesh, and such structures weren't sought for themselves."]}, "run_times": ["rev-vdW-DF2 single points on a crystal at several volumes in VASP (6 atoms): 472 s on 16 vCPUs (AMD EPYC).", "RPBE single points on a crystal at several volumes in VASP (6 atoms): 100 s on 16 vCPUs (AMD EPYC).", "BEEF-vdW single points on a crystal at several volumes in VASP (6 atoms): 478 s on 16 vCPUs (AMD EPYC).", "r²SCAN+rVV10 single points on a crystal at several volumes in VASP (6 atoms): 345 s on 16 vCPUs (Intel Xeon).", "a search with the learned potential PET-MAD, 5 runs (90 atoms): 86 to 128 s each on 16 vCPUs (AMD EPYC).", "rev-vdW-DF2 relaxation of a slab in VASP, with the learned potential PET-MAD choosing the steps, 10 runs (90 atoms): 609 to 1,490 s each on 16 vCPUs (AMD EPYC, Intel Xeon).", "rev-vdW-DF2 single point on a slab in VASP, with Bader's charges by critic2, 5 runs (90 atoms): 1,086 to 1,468 s each on 16 vCPUs (AMD EPYC).", "RPBE, BEEF-vdW and r²SCAN+rVV10 single points on a slab in VASP, 5 runs (90 atoms): 4,192 to 6,663 s each on 16 vCPUs (AMD EPYC, Intel Xeon).", "rev-vdW-DF2 test for spin in VASP, 5 runs (90 atoms): 1,179 to 1,897 s each on 16 vCPUs (AMD EPYC, Intel Xeon).", "rev-vdW-DF2 relaxation of a molecule, and its single points in four functionals, in VASP, 3 runs (2 to 4 atoms): 132 to 197 s each on 16 vCPUs (AMD EPYC, Intel Xeon)."]}